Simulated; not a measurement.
{"property": "hyperfine couplings of a paramagnetic defect, as ESR and ENDOR would see them", "host": "bixbyite Y₂O₃", "formula": "Y2O3", "defect": "Ca on a site of Y next to Si on a site of Y", "symbol": "Ca_Y–Si_Y", "charge": 1, "spin_S": "1/2", "lies_on": "site 1 of Y's 2 kinds (6 O at a mean 2.28 Å in the crystal) and site 2 of Y's 2 kinds (6 O at a mean 2.28 Å in the crystal)", "method": "Every coupling is calculated by DFT, and not measured, in the plane-wave PAW program VASP 6.6.1 (a patched build), with the tensors as in Szász, Hornos, Marsman and Gali (Phys. Rev. B 88, 075202). Each is under its method's name: the screened hybrid HSE06; DD-PBE0, an unscreened hybrid with a share of 1/ε∞ = 0.267 of exact exchange (with ε∞ from r²SCAN in our DFT code); the meta-GGA r²SCAN; or the GGA PBEsol. With less exact exchange a trapped carrier tends to spread further. The cell has 160 sites, on r²SCAN's lattice from our DFT code, with the Γ point alone, a cutoff of 400 eV and the PAW files Ca_sv_GW, O, Si_GW and Y_sv. The starting structure and the spin came from an earlier search over sites, shapes and spins, in r²SCAN and HSE06 in our DFT code. HSE06 relaxed it at that spin, aiming at forces under 0.05 eV/Å. Each method was then made self-consistent at that one structure and spin, from HSE06's orbitals. The contact term includes VASP's perturbative term for the core's polarisation at O, which VASP finds with a GGA's potential in every method. It leaves out the frozen core's polarisation at Ca, Si and Y. The calculation is scalar-relativistic, with no spin–orbit coupling, and so has no g shift and no orbital term. It has no vibrations either. Nuclear spins, moments and abundances are from EasySpin's table, after Stone (IAEA INDC(NDS)-0658 and 0650).", "lab_check": "For nuclei other than transition-metal guests' own, the method passed its check against 73 measured couplings of 45 centres: HSE06's median error in a coupling's size was 7%, with 65 within 30%. DD-PBE0's was 7%, r²SCAN's 10% and PBEsol's 19%. HSE06's median error in 16 measured quadrupole couplings' sizes was 8%, and 58 of 71 centres had the point group of their source's model. Signs weren't checked, and many of the measured values were read from abstracts or from others' tables. Another 8 measured centres have no finished calculation.", "known_error": "In tests in HSE06 on a few centres, the largest coupling of the atom with the most spin changed by up to 7% in a cell twice as large (5 centres, in SiC, AlN, Si₃N₄ and HfO₂), by up to 3% with a higher cutoff and finer grids (9 centres), and by under 1% when relaxed further (10). In the first two of those tests, weaker couplings changed by up to 11% and 6%. All of those were at the Γ point. For five more centres in smaller cells of InGaZnO₄, In₂O₃ and ZnO, three of them at a mean-value point, the higher cutoff and finer grids changed none by over 4%. In narrower gaps the spin reaches further, and the errors are larger: for Se⁺ in Si, in PBEsol, 512 sites on a mesh changed the nearest Si's coupling by about 20%, and a weaker one by over a factor of two. Each PAW file was tested on a few small radicals or free ions, against all-electron X2C in PySCF in the same functional, with the coupling's operator by our own code. Each isotope below has VASP's error in a for the worst test with s-like spin, and for the worst with pure p or d spin, whose a comes from polarisation alone, where there was such a test. Those errors are percentages of the all-electron HSE06 value, and a positive one lies on the side away from zero. With p or d spin, much of r²SCAN's and PBEsol's difference from HSE06 in a is this error in the core's treatment, so b and the atoms' spins compare the functionals more fairly. The field gradients weren't tested in that way. Quadrupole couplings of B, Zn, Ga, Ge and In may be somewhat off. Searching 61 defects again, with three times the random moves, found a lower state at 7 of their 183 stable charges (4%).", "definitions": "Couplings are for H = S·A·I, with the state's whole spin S, and include the sign of the isotope's magnetic moment. The isotropic part a is the contact term. The axial part b is half of the dipolar principal value of largest size, so an axial tensor has a + 2b along its axis and a − b across it. At g = 2, 28.0 MHz splits a line by 1 mT. Vzz is the electric field gradient's principal value of largest size, and η is |Vxx − Vyy|/|Vzz|. In the methods other than HSE06, b and Vzz are from the principal values whose axes lie nearest to HSE06's. An atom's spin is the net spin, in electrons, of all the space that is nearer to it than to any other atom, so a vacancy's is shared among its neighbours. The parts by angular momentum are those within its PAW sphere, which misses much of a diffuse orbital and can take in some of a neighbour's. Places are in Å from the defect's middle. They and the axes are in the Cartesian frame of the primitive cell below. A small v is a vacancy.", "structure_in_HSE06": {"in_words": "One Si lies 0.38 Å from a 6-fold site of Y, with 4 O at 1.67 to 1.69 Å. One Ca lies on a 6-fold site of Y, with 6 O at 2.32 to 2.69 Å. Those two atoms are 3.77 Å apart.", "atoms_as_element_x_y_z_spin": ["Si 1.35 0.01 -1.32 0.00", "Ca -1.35 -0.01 1.32 0.00", "O 0.54 1.03 -0.29 0.01", "O 0.44 -1.03 -2.27 0.08", "O 2.38 0.87 -2.33 0.00", "O 2.37 -0.93 -0.34 0.01", "O -2.42 1.52 2.70 0.00", "O -2.86 -1.42 2.39 0.01", "O -2.69 1.08 -0.25 0.00", "O -0.46 -1.83 0.11 0.85", "O 0.10 -1.12 2.84 0.01", "O -0.50 1.75 -2.91 0.00"]}, "spin_on_all_atoms_by_element": {"HSE06": {"Ca": 0.0, "O": 1.03, "Si": 0.0, "Y": -0.02}, "DD-PBE0": {"Ca": 0.0, "O": 1.03, "Si": 0.0, "Y": -0.02}, "r²SCAN": {"Ca": 0.0, "O": 1.03, "Si": 0.0, "Y": -0.02}, "PBEsol": {"Ca": 0.0, "O": 1.02, "Si": 0.0, "Y": -0.02}}, "isotopes": {"²⁹Si": {"I": "1/2", "γ/2π_MHz/T": -8.465, "natural_abundance_percent": 4.6832, "tests_on_radicals": {"with s-like spin": {"all_electron_a_in_HSE06_MHz": -416, "VASP's_error_percent": {"HSE06": 1, "r²SCAN": -5, "PBEsol": 2}}, "with pure p spin": {"all_electron_a_in_HSE06_MHz": -145, "VASP's_error_percent": {"HSE06": 3, "r²SCAN": -15, "PBEsol": 8}}, "VASP's_error_in_b_in_HSE06_percent": -1}}, "⁴³Ca": {"I": "7/2", "γ/2π_MHz/T": -2.869, "Q_barn": -0.0408, "natural_abundance_percent": 0.135, "tests_on_radicals": {"with s-like spin": {"all_electron_a_in_HSE06_MHz": -299, "VASP's_error_percent": {"HSE06": 2, "r²SCAN": 3, "PBEsol": 3}}, "VASP's_error_in_b_in_HSE06_percent": -3}}, "¹⁷O": {"I": "5/2", "γ/2π_MHz/T": -5.774, "Q_barn": -0.0256, "natural_abundance_percent": 0.038, "tests_on_radicals": {"with s-like spin": {"all_electron_a_in_HSE06_MHz": -275, "VASP's_error_percent": {"HSE06": 3, "r²SCAN": 15, "PBEsol": 6}}, "with pure p spin": {"all_electron_a_in_HSE06_MHz": -58.8, "VASP's_error_percent": {"HSE06": 5, "r²SCAN": 69, "PBEsol": 19}}, "VASP's_error_in_b_in_HSE06_percent": 2}}, "⁸⁹Y": {"I": "1/2", "γ/2π_MHz/T": -2.095, "natural_abundance_percent": 100.0, "tests_on_radicals": {"with pure d spin": "none", "with s-like spin": {"all_electron_a_in_HSE06_MHz": -782, "VASP's_error_percent": {"HSE06": 3, "r²SCAN": 4, "PBEsol": 3}}, "VASP's_error_in_b_in_HSE06_percent": 8}}}, "about_the_shells": "No symmetry was imposed on the runs. The approximate point group has those of the crystal's operations that keep the nearby atoms within 0.07 Å (0.2 Å in a flexible network, if its bonds match), and the main spins and their couplings within 15%, in HSE06 or on a mesh if one was run. Spins and tensors are averaged over it, since the supercell and its k-point often have less symmetry than the defect. Where they split like nuclei by more than that, the group found is too low. A shell is the nuclei of one element that lie about as far from the defect's middle and whose principal values match within about 5% of the largest, by symmetry or by chance. Its values are their mean, and its place, neighbours and axis are those of one of them. Only the defect's own atoms, those with the most spin and the most strongly coupled are given, and none that lies nearly as close to the defect's image in the next cell. The values are for one frozen structure, whose spin can be gathered on fewer atoms than ESR finds. A real centre that hops or tunnels between like distortions shows their average, and one on another of the host's sites may differ.", "approximate_point_group": "C1", "shells": [{"nucleus": "²⁹Si", "count": 1, "role": "the defect's own", "place_Å": "1.35 0.01 -1.32", "from_the_nearest_atom_with_the_most_spin_Å": 2.95, "neighbours": "4 O at 1.67 to 1.69 Å", "spin_on_each_atom": {"HSE06": -0.004, "DD-PBE0": -0.004, "r²SCAN": -0.004, "PBEsol": -0.002}, "spin_in_its_sphere_in_HSE06": {"p": -0.001, "d": -0.001}, "isotropic_a_MHz": {"HSE06": 3.15, "DD-PBE0": 2.97, "r²SCAN": 4.5, "PBEsol": 5.86}, "axial_b_MHz": {"HSE06": -0.47, "DD-PBE0": -0.47, "r²SCAN": -0.48, "PBEsol": -0.49}, "principal_values_in_HSE06_MHz": [3.7, 3.54, 2.22], "axis_of_b_in_HSE06": "0.59 0.67 -0.44"}, {"nucleus": "⁴³Ca", "count": 1, "role": "the defect's own", "place_Å": "-1.35 -0.01 1.32", "from_the_nearest_atom_with_the_most_spin_Å": 2.36, "neighbours": "6 O at 2.32 to 2.69 Å", "spin_on_each_atom": {"HSE06": -0.004, "DD-PBE0": -0.004, "r²SCAN": -0.004, "PBEsol": -0.004}, "spin_in_its_sphere_in_HSE06": {"s": -0.001, "d": -0.002}, "isotropic_a_MHz": {"HSE06": 2.79, "DD-PBE0": 2.82, "r²SCAN": 3.08, "PBEsol": 2.36}, "axial_b_MHz": {"HSE06": -0.11, "DD-PBE0": -0.11, "r²SCAN": -0.08, "PBEsol": -0.1}, "principal_values_in_HSE06_MHz": [2.93, 2.88, 2.57], "axis_of_b_in_HSE06": "-0.35 0.88 0.32", "quadrupole_coupling_eQVzz/h_MHz": {"HSE06": -4.6, "DD-PBE0": -4.59, "r²SCAN": -4.62, "PBEsol": -4.47}, "η_in_HSE06": 0.52}, {"nucleus": "¹⁷O", "count": 1, "role": "the one with the most spin in HSE06", "place_Å": "-0.46 -1.83 0.11", "neighbours": "2 Y at 2.22 to 2.28 Å and 1 Ca at 2.36 Å", "spin_on_each_atom": {"HSE06": 0.852, "DD-PBE0": 0.862, "r²SCAN": 0.778, "PBEsol": 0.642}, "spin_in_its_sphere_in_HSE06": {"s": 0.011, "p": 0.677}, "isotropic_a_MHz": {"HSE06": -41.9, "DD-PBE0": -43.0, "r²SCAN": -88.1, "PBEsol": -22.6}, "core's_part_of_a_in_HSE06_MHz": 106, "axial_b_MHz": {"HSE06": -125, "DD-PBE0": -126, "r²SCAN": -116, "PBEsol": -93.5}, "principal_values_in_HSE06_MHz": [-292, 83.9, 82.4], "axis_of_b_in_HSE06": "-0.54 -0.59 0.60", "quadrupole_coupling_eQVzz/h_MHz": {"HSE06": -15.1, "DD-PBE0": -15.3, "r²SCAN": -13.7, "PBEsol": -10.7}, "η_in_HSE06": 0.06}, {"nucleus": "¹⁷O", "count": 1, "place_Å": "0.44 -1.03 -2.27", "from_the_nearest_atom_with_the_most_spin_Å": 2.67, "neighbours": "1 Si at 1.68 Å and 3 Y at 2.50 to 2.85 Å", "spin_on_each_atom": {"HSE06": 0.075, "DD-PBE0": 0.071, "r²SCAN": 0.099, "PBEsol": 0.13}, "spin_in_its_sphere_in_HSE06": {"s": 0.002, "p": 0.068}, "isotropic_a_MHz": {"HSE06": -12.8, "DD-PBE0": -12.8, "r²SCAN": -17.3, "PBEsol": -9.25}, "core's_part_of_a_in_HSE06_MHz": 11.2, "axial_b_MHz": {"HSE06": -13.4, "DD-PBE0": -12.7, "r²SCAN": -16.8, "PBEsol": -20.4}, "principal_values_in_HSE06_MHz": [-39.5, 0.76, 0.5], "axis_of_b_in_HSE06": "-0.38 -0.36 0.85", "quadrupole_coupling_eQVzz/h_MHz": {"HSE06": -3.78, "DD-PBE0": -3.83, "r²SCAN": -3.44, "PBEsol": -3.05}, "η_in_HSE06": 0.42}, {"nucleus": "¹⁷O", "count": 1, "place_Å": "-2.36 -3.80 -0.11", "from_the_nearest_atom_with_the_most_spin_Å": 2.75, "neighbours": "4 Y at 2.21 to 2.35 Å", "spin_on_each_atom": {"HSE06": 0.051, "DD-PBE0": 0.049, "r²SCAN": 0.071, "PBEsol": 0.09}, "spin_in_its_sphere_in_HSE06": {"s": 0.002, "p": 0.048}, "isotropic_a_MHz": {"HSE06": -12.2, "DD-PBE0": -12.2, "r²SCAN": -15.5, "PBEsol": -9.45}, "core's_part_of_a_in_HSE06_MHz": 7.79, "axial_b_MHz": {"HSE06": -9.32, "DD-PBE0": -8.91, "r²SCAN": -12.2, "PBEsol": -14.1}, "principal_values_in_HSE06_MHz": [-30.8, -2.93, -2.82], "axis_of_b_in_HSE06": "0.67 0.70 0.25", "quadrupole_coupling_eQVzz/h_MHz": {"HSE06": 0.84, "DD-PBE0": 0.83, "r²SCAN": 1.03, "PBEsol": 1.07}, "η_in_HSE06": 0.35}, {"nucleus": "⁸⁹Y", "count": 1, "place_Å": "-1.36 -2.68 -1.73", "from_the_nearest_atom_with_the_most_spin_Å": 2.22, "neighbours": "6 O at 2.21 to 2.50 Å", "spin_on_each_atom": {"HSE06": -0.013, "DD-PBE0": -0.013, "r²SCAN": -0.014, "PBEsol": -0.012}, "spin_in_its_sphere_in_HSE06": {"s": -0.002, "p": -0.007, "d": -0.015}, "isotropic_a_MHz": {"HSE06": 8.69, "DD-PBE0": 8.75, "r²SCAN": 8.59, "PBEsol": 7.11}, "axial_b_MHz": {"HSE06": 0.15, "DD-PBE0": 0.14, "r²SCAN": 0.2, "PBEsol": 0.16}, "principal_values_in_HSE06_MHz": [8.99, 8.62, 8.46], "axis_of_b_in_HSE06": "0.74 0.64 0.19"}, {"nucleus": "⁸⁹Y", "count": 1, "place_Å": "1.35 -2.36 1.39", "from_the_nearest_atom_with_the_most_spin_Å": 2.28, "neighbours": "6 O at 2.19 to 2.47 Å", "spin_on_each_atom": {"HSE06": -0.006, "DD-PBE0": -0.006, "r²SCAN": -0.007, "PBEsol": -0.006}, "spin_in_its_sphere_in_HSE06": {"s": -0.001, "p": -0.004, "d": -0.008, "f": 0.001}, "isotropic_a_MHz": {"HSE06": 6.6, "DD-PBE0": 6.67, "r²SCAN": 6.56, "PBEsol": 5.12}, "axial_b_MHz": {"HSE06": 0.17, "DD-PBE0": 0.18, "r²SCAN": 0.18, "PBEsol": 0.08}, "principal_values_in_HSE06_MHz": [6.93, 6.57, 6.29]}, {"nucleus": "⁸⁹Y", "count": 1, "place_Å": "-3.64 -5.32 -1.37", "from_the_nearest_atom_with_the_most_spin_Å": 4.95, "neighbours": "6 O at 2.25 to 2.35 Å", "spin_on_each_atom": {"HSE06": 0.001, "DD-PBE0": 0.001, "r²SCAN": 0.002, "PBEsol": 0.003}, "spin_in_its_sphere_in_HSE06": {"p": 0.002, "d": 0.001}, "isotropic_a_MHz": {"HSE06": -0.8, "DD-PBE0": -0.85, "r²SCAN": -0.91, "PBEsol": -0.05}, "axial_b_MHz": {"HSE06": -0.51, "DD-PBE0": -0.48, "r²SCAN": -0.75, "PBEsol": -0.97}, "principal_values_in_HSE06_MHz": [-1.81, -0.29, -0.29], "axis_of_b_in_HSE06": "0.59 0.61 0.53"}], "agreement_between_methods": {"about": "Each is against HSE06. The overlap is 1 − Σ|s − s′|/Σ(|s| + |s′|) over all atoms, and is 1 where their spins are the same. The counts and the mean are over the shells above that have a principal value of 5 MHz or more in HSE06, and the mean is of the changes' sizes, in the principal value whose axis lies nearest to that of HSE06's largest. DD-PBE0 has nearly HSE06's share of exact exchange in this host, so their agreement is little test.", "DD-PBE0": {"overlap_of_the_atoms'_spins": 0.99, "shells_with_the_same_sign_of_a": "5 of 5", "same_strongest_shell": true, "mean_change_in_the_largest_principal_value_percent": 2}, "r²SCAN": {"overlap_of_the_atoms'_spins": 0.93, "shells_with_the_same_sign_of_a": "5 of 5", "same_strongest_shell": true, "mean_change_in_the_largest_principal_value_percent": 14}, "PBEsol": {"overlap_of_the_atoms'_spins": 0.8, "shells_with_the_same_sign_of_a": "5 of 5", "same_strongest_shell": true, "mean_change_in_the_largest_principal_value_percent": 24}}, "host_crystal": {"space_group": "Ia-3", "primitive_cell_Å": ["5.3045 5.3045 5.3045", "5.3045 -5.3045 -5.3045", "-5.3045 5.3045 -5.3045"], "supercell_matrix": [[-1, 1, 0], [0, -1, 1], [1, 2, 1]], "nearest_image_Å": 15}, "run_times": ["a rough start in PBEsol or PBEsol+U, an HSE06 relaxation, and the couplings in HSE06 and then in the three other methods, in VASP (160 atoms): 6,141 s on 32 vCPUs (Intel Xeon)."]}